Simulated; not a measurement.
{"stack_from_the_bottom_up": "MoSi2(110) | 4 atomic planes of TiN(001) | MoSi2(110)", "subject": "The electrical resistance and the adhesion of a thin crystalline layer between two conductors, as at the floor of a via in a chip's wiring.", "series": ["Conductors on both sides of 4 atomic planes of TiN(001) (what changes is the conductor, and with it the match of the lattices)", "Films of TiN(001) between two crystals of MoSi2(110) (what changes is the film's thickness)", "Liners between two crystals of MoSi2(110) (what changes is the liner, which is one sheet, a film of about 1 nm, or a few such films)"], "method": {"structure": "Plane-wave PAW r²SCAN in our DFT code, at 0 K, with a smooth cutoff centred on 510 eV and no spin–orbit coupling. The slab has 276 atoms and 107 Å², with vacuum beyond it and a dipole correction. Its crystals share one plane lattice, at which each bulk was relaxed along the normal. Each lead's outer planes keep that bulk's spacing, and the upper ones move as one block. The rest was relaxed with 10 k-points in the plane and 0.2 eV of Gaussian smearing, without spin.", "search": "The learned potentials PET-MAD-XS and PET-MAD proposed forms, in 360 relaxations and short anneals. Those varied each crystal's translation and twin, and the number of each lead's atoms at its face (by whole formula units), which come from or go to its bulk. 2 of 2 independent searches ended within 0.01 J/m² of PET-MAD's lowest. r²SCAN relaxed 3 forms, and the lowest that kept both leads' crystals whole is given, whose start PET-MAD had put 0.03 J/m² over its own. The faces, their terminations and orientation, and the repeat were chosen, and not searched. The interfaces were kept sharp, so mixing and reaction weren't tried.", "resistance": "Landauer transmission at zero bias between two semi-infinite perfect crystals, from plane-wave PAW DFT in our DFT code, in r²SCAN, PBEsol and LAK (the meta-GGA of Lebeda, Aschebrock and Kümmel), all on one structure. The junction's potential comes from a slab of 456 atoms, with about 15 Å or more of each crystal, k-points that span 38 Å or more, a Gaussian smearing of 0.1 eV and no search for lower electronic states. Each crystal's potential comes from a bulk run of its own. The plane waves fade out smoothly around 510 eV in r²SCAN, 480 eV in PBEsol and 570 eV in LAK. The conductance per area, G, is averaged over the electrons' energies at 300 K, with the atoms at rest, and is summed over 50 inequivalent k-points in r²SCAN, on a fixed mesh of 12×8. With G₁ and G₂ the perfect crystals' ballistic conductances, the specific resistance is 1/G − (1/G₁ + 1/G₂)/2, a formula that takes the arriving electrons' directions to be randomised. 1 fΩ m² is 10⁻¹⁵ Ω m².", "adhesion": "The work of adhesion parts two materials. A bare lead is left with a perfect, pure face, for which any atoms come from or go to its bulk, and a film stays on its other side. The stack has the same layers from both ends, so only its upper side was parted. Each half keeps the stack's plane lattice, and was shaken and relaxed by r²SCAN, with no search for reconstructions. The energies are single points with 18 k-points and 0.15 eV of smearing, extrapolated to none, each with a search for lower electronic states, which tries other magnetic orders in r²SCAN only. PBEsol and RPBE use r²SCAN's structures, scaled evenly to their own mean volume of the two leads."}, "checks_and_errors": {"resistance": "This method missed its lab check. On sharp joins of 27 pairs of elemental metals, the main method differed from the resistances measured in cold, mostly sputtered multilayers by a factor of 1.8 on average, with 16 too high, and several off by over threefold. A magnet counted by a quarter of the sum of its two spins' resistances. Without the 4 pairs that mix most in those samples the mean factor was 1.6. Where two pairs' measurements differ by over 75%, it ordered them rightly 83% of the time. Through a layer of h-BN it was many orders of magnitude under the one measurement, whose transferred sheet may not have been in clean contact. We found no usable measurement for a conducting liner, a residue or a compound's join. As a second code, SIESTA with TBtrans repeated 88 of our smaller junctions in PBEsol, on the same structures and by the same formula. Of those, 53 had a liner or residue, and 81 were drawn at random. It gave no result on 2 more. It hadn't finished 2 more. Our DFT code's whole resistance differed from SIESTA's by a median 1.9%, and by at most 17%.", "adhesion": "Works of adhesion missed our lab check, on 12 similar pairs, nearly all with Cu. Clean cells at 0 K differed from the measurements, most of which were made hot, by 99% of their size on average (10 too high).", "our_tests_of_these_stacks": "In 12 stacks, longer leads with refined k-points moved the resistance by under 4%, but by 9% through graphene. In eight, denser k-points moved the work by under 1%. Relaxing 4 Å more of each lead moved the work by up to 3%, and the resistance by up to 4% in six joins and by 5, 9 and 21% through three crystalline films. In 11 such stacks drawn at random, a search of twice the effort from another seed found a form over 0.01 J/m² lower once, by 0.08 J/m². The match matters more: Mo(001) | TiN(001) | Mo(001) had about three times the resistance and twice the adhesion with Mo[100] along TiN[110], atom for atom, as with their cube axes aligned, at 8:9 cells. ", "limits": "The film has no vacancies or grain boundaries, and its atoms are at rest, so it lacks a real film's own resistivity, and its resistance needn't rise with its thickness. A real liner is often amorphous, off its formula or oxidised. A small repeat has no widely spaced misfit dislocations, and fixes the crystals' orientation and strain."}, "layers_in_r²SCAN": {"lower MoSi2": {"crystal": "C11b", "surface_cells": 6, "principal_strains_in_the_plane_percent": [1.3, -0.9], "strain_along_the_normal_percent": 0.0}, "TiN": {"crystal": "rock salt", "surface_cells": 12, "principal_strains_in_the_plane_percent": [1.8, -2.5], "height_from_its_lowest_atom_to_its_highest_A": 6.95, "mean_and_largest_distance_of_an_atom_from_its_crystal's_site_A": [0.11, 0.32], "least_angle_between_its_closest_rows_of_metal_or_Si_atoms_and_those_of_the_crystal_below_deg": 3}, "upper MoSi2": {"crystal": "C11b", "surface_cells": 6, "principal_strains_in_the_plane_percent": [1.3, -0.9], "strain_along_the_normal_percent": 0.0, "least_angle_between_its_closest_rows_of_metal_or_Si_atoms_and_those_of_the_crystal_below_deg": 3}, "atoms_added_to_the_lower_and_the_upper_lead's_perfect_face": [0, 0]}, "resistance": {"by_method": {"r²SCAN": {"specific_resistance_fOhm_m2": 13.2, "conductance_per_fOhm_m2": 0.04501, "perfect_crystal's_ballistic_conductance_per_fOhm_m2": 0.111, "percent_of_channels_reflected": 59.3, "change_in_the_resistance_on_every_other_k_point_percent": 3.8}, "PBEsol": {"specific_resistance_fOhm_m2": 11.6, "conductance_per_fOhm_m2": 0.04973, "perfect_crystal's_ballistic_conductance_per_fOhm_m2": 0.118, "percent_of_channels_reflected": 57.9, "change_in_the_resistance_on_every_other_k_point_percent": 0.3}, "LAK": {"specific_resistance_fOhm_m2": 14.3, "conductance_per_fOhm_m2": 0.0416, "perfect_crystal's_ballistic_conductance_per_fOhm_m2": 0.103, "percent_of_channels_reflected": 59.6, "change_in_the_resistance_on_every_other_k_point_percent": -3.4}}, "range_across_methods_as_percent_of_their_mean": 20.5, "what_it_adds_to_a_via_of_10_by_10_nm_in_r²SCAN_ohm": 132}, "adhesion": {"TiN | upper MoSi2": {"work_of_adhesion_J_m2": {"r²SCAN": 1.27, "PBEsol": 1.46, "RPBE": 0.82}, "work_functions_of_the_parted_faces_in_r²SCAN_eV": {"lower half": 2.8, "upper half": 4.13}}}, "with_copper_for_comparison": {"Cu(111) | 4 atomic planes of TiN(001) | Cu(111)": {"specific_resistance_fOhm_m2": {"r²SCAN": 2.28, "PBEsol": 2.24, "LAK": 2.31}, "work_of_adhesion_J_m2": {"r²SCAN": 1.35, "PBEsol": 1.46, "RPBE": 0.74}}}, "bonds_and_charges_in_r²SCAN": {"lower MoSi2 | TiN": {"spacing_of_the_two_first_layers_A": 2.56, "their_ranges_of_heights_A": [0.26, 0.5], "pairs_of_the_two_materials": {"Si-N": {"shortest_A": 2.64}, "Si-Ti": {"shortest_A": 2.55, "within_3.07_A": {"per_nm2": 14.1, "mean_A": 2.78}}, "Mo-N": {"shortest_A": 2.35, "within_2.59_A": {"per_nm2": 2.8, "mean_A": 2.44}}, "Mo-Ti": {"shortest_A": 2.78, "within_3.48_A": {"per_nm2": 12.2, "mean_A": 3.05}}}, "atoms_at_the_interface": {"lower MoSi2": {"Si": {"atoms": 12, "mean_bader_charge_e": -0.21}, "Mo": {"atoms": 6, "mean_bader_charge_e": 0.16}}, "TiN": {"Ti": {"atoms": 12, "mean_bader_charge_e": 1.79}, "N": {"atoms": 12, "mean_bader_charge_e": -1.71}}}}, "TiN | upper MoSi2": {"spacing_of_the_two_first_layers_A": 2.56, "their_ranges_of_heights_A": [0.5, 0.26], "pairs_of_the_two_materials": {"N-Si": {"shortest_A": 2.64}, "N-Mo": {"shortest_A": 2.35, "within_2.59_A": {"per_nm2": 2.8, "mean_A": 2.44}}, "Ti-Si": {"shortest_A": 2.55, "within_3.07_A": {"per_nm2": 14.1, "mean_A": 2.78}}, "Ti-Mo": {"shortest_A": 2.78, "within_3.48_A": {"per_nm2": 12.2, "mean_A": 3.05}}}, "atoms_at_the_interface": {"TiN": {"Ti": {"atoms": 12, "mean_bader_charge_e": 1.79}, "N": {"atoms": 12, "mean_bader_charge_e": -1.71}}, "upper MoSi2": {"Mo": {"atoms": 6, "mean_bader_charge_e": 0.16}, "Si": {"atoms": 12, "mean_bader_charge_e": -0.21}}}}, "the leads' deeper relaxed planes": {"lower MoSi2": {"Si": {"atoms": 24, "mean_bader_charge_e": -0.08}, "Mo": {"atoms": 12, "mean_bader_charge_e": 0.16}}, "upper MoSi2": {"Mo": {"atoms": 12, "mean_bader_charge_e": 0.16}, "Si": {"atoms": 24, "mean_bader_charge_e": -0.08}}}, "net_bader_charge_e_per_nm2": {"lower MoSi2": -1.4, "TiN": 2.9, "upper MoSi2": -1.4}}, "notes": ["In r²SCAN, PBEsol and LAK: a crystal has few channels. "], "structure": {"about": "The relaxed slab. Its first 36 atoms and its next 36 are perfect crystal, which the lower and the upper lead continue.", "cell_A": [[9.0158, 0.0, 0.0], [-2.5246, 11.8267, 0.0], [0.0, 0.0, 43.0]], "atoms_A": [["Si", 6.564, 9.206, 8.764], ["Si", 6.745, 1.321, 8.764], ["Si", 4.401, 5.264, 8.764], ["Si", 2.056, 9.206, 8.764], ["Si", 2.237, 1.321, 8.764], ["Si", -0.107, 5.264, 8.764], ["Si", 4.254, 10.505, 8.764], ["Si", 4.435, 2.621, 8.764], ["Si", 2.091, 6.563, 8.764], ["Si", -0.254, 10.505, 8.764], ["Si", -0.073, 2.621, 8.764], ["Si", 6.598, 6.563, 8.764], ["Mo", 4.327, 7.884, 8.764], ["Mo", 4.508, 0.0, 8.764], ["Mo", 2.164, 3.942, 8.764], ["Mo", -0.18, 7.884, 8.764], ["Mo", 0.0, 0.0, 8.764], ["Mo", 6.672, 3.942, 8.764], ["Si", 5.392, 11.177, 6.5], ["Si", 5.573, 3.292, 6.5], ["Si", 3.229, 7.235, 6.5], ["Si", 0.884, 11.177, 6.5], ["Si", 1.065, 3.292, 6.5], ["Si", -1.279, 7.235, 6.5], ["Si", 5.607, 0.65, 6.5], ["Si", 3.263, 4.592, 6.5], ["Si", 0.919, 8.534, 6.5], ["Si", 1.099, 0.65, 6.5], ["Si", 7.771, 4.592, 6.5], ["Si", 5.426, 8.534, 6.5], ["Mo", 3.155, 9.856, 6.5], ["Mo", 3.336, 1.971, 6.5], ["Mo", 0.992, 5.913, 6.5], ["Mo", -1.352, 9.856, 6.5], ["Mo", 7.844, 1.971, 6.5], ["Mo", 5.5, 5.913, 6.5], ["Mo", 3.348, 4.238, 33.827], ["Mo", 5.692, 0.296, 33.827], ["Mo", 5.512, 8.181, 33.827], ["Mo", 7.856, 4.238, 33.827], ["Mo", 1.184, 0.296, 33.827], ["Mo", 1.004, 8.181, 33.827], ["Si", 3.421, 1.618, 33.827], ["Si", 3.241, 9.502, 33.827], ["Si", 5.585, 5.56, 33.827], ["Si", 7.929, 1.618, 33.827], ["Si", -1.267, 9.502, 33.827], ["Si", 1.077, 5.56, 33.827], ["Si", 1.111, 2.917, 33.827], ["Si", 0.931, 10.802, 33.827], ["Si", 3.275, 6.859, 33.827], ["Si", 5.619, 2.917, 33.827], ["Si", 5.439, 10.802, 33.827], ["Si", -1.233, 6.859, 33.827], ["Mo", 2.176, 6.21, 36.092], ["Mo", 4.52, 2.267, 36.092], ["Mo", 4.34, 10.152, 36.092], ["Mo", 6.684, 6.21, 36.092], ["Mo", 0.012, 2.267, 36.092], ["Mo", -0.168, 10.152, 36.092], ["Si", 2.249, 3.589, 36.092], ["Si", 2.069, 11.473, 36.092], ["Si", 4.413, 7.531, 36.092], ["Si", 6.757, 3.589, 36.092], ["Si", -2.439, 11.473, 36.092], ["Si", -0.095, 7.531, 36.092], ["Si", -0.061, 4.888, 36.092], ["Si", 2.283, 0.946, 36.092], ["Si", 2.103, 8.83, 36.092], ["Si", 4.447, 4.888, 36.092], ["Si", 6.791, 0.946, 36.092], ["Si", 6.611, 8.83, 36.092], ["Si", 1.131, 3.229, 15.487], ["Si", -1.23, 7.155, 15.558], ["Si", 5.397, 11.173, 15.656], ["Si", 5.55, 3.286, 15.483], ["Si", 3.189, 7.292, 15.395], ["Si", 0.835, 11.277, 15.606], ["Si", 7.741, 4.669, 15.557], ["Si", 5.37, 8.592, 15.507], ["Si", 5.64, 0.6, 15.59], ["Si", 3.303, 4.532, 15.392], ["Si", 0.937, 8.528, 15.519], ["Si", 1.081, 0.639, 15.611], ["Mo", 7.841, 2.065, 15.624], ["Mo", 5.43, 5.94, 15.634], ["Mo", 3.152, 9.833, 15.428], ["Mo", 3.342, 1.994, 15.398], ["Mo", 1.075, 5.88, 15.584], ["Mo", -1.382, 9.788, 15.557], ["Si", -0.1, 5.253, 13.307], ["Si", 6.567, 9.205, 13.31], ["Si", 6.751, 1.324, 13.359], ["Si", 4.412, 5.276, 13.27], ["Si", 2.036, 9.22, 13.276], ["Si", 2.224, 1.311, 13.298], ["Si", 6.596, 6.576, 13.311], ["Si", 4.262, 10.516, 13.312], ["Si", 4.454, 2.607, 13.257], ["Si", 2.083, 6.555, 13.267], ["Si", -0.262, 10.503, 13.355], ["Si", -0.081, 2.622, 13.311], ["Mo", 6.681, 3.969, 13.302], ["Mo", 4.344, 7.858, 13.256], ["Mo", 4.506, -0.002, 13.293], ["Mo", 2.15, 3.967, 13.251], ["Mo", -0.182, 7.856, 13.304], ["Mo", -0.005, 0.007, 13.311], ["Si", -1.282, 7.232, 11.024], ["Si", 5.39, 11.179, 11.036], ["Si", 5.576, 3.293, 11.02], ["Si", 3.225, 7.238, 11.014], ["Si", 0.881, 11.177, 11.04], ["Si", 1.057, 3.285, 11.015], ["Si", 5.433, 8.543, 11.016], ["Si", 5.61, 0.649, 11.042], ["Si", 3.268, 4.591, 11.011], ["Si", 0.916, 8.535, 11.026], ["Si", 1.096, 0.647, 11.038], ["Si", 7.774, 4.597, 11.02], ["Mo", 5.507, 5.91, 11.021], ["Mo", 3.158, 9.855, 11.025], ["Mo", 3.332, 1.973, 11.021], ["Mo", 0.987, 5.916, 11.017], ["Mo", -1.352, 9.854, 11.037], ["Mo", 7.84, 1.976, 11.037], ["Ti", 6.513, 10.284, 18.244], ["Ti", 3.53, 10.34, 18.135], ["Ti", 0.578, 10.21, 17.906], ["Ti", 0.153, 1.355, 18.229], ["Ti", 6.126, 1.382, 18.15], ["Ti", 3.128, 1.238, 18.112], ["Ti", 0.138, 4.282, 17.822], ["Ti", 6.333, 4.332, 17.943], ["Ti", 3.102, 4.203, 18.023], ["Ti", 0.313, 7.295, 18.035], ["Ti", 6.479, 7.37, 17.91], ["Ti", 3.522, 7.44, 18.016], ["N", 5.054, 11.717, 18.22], ["N", 2.06, 11.708, 18.321], ["N", -0.905, 11.715, 18.262], ["N", 7.702, 2.746, 18.046], ["N", 4.699, 2.853, 18.136], ["N", 1.649, 2.805, 18.163], ["N", -1.192, 5.828, 18.202], ["N", 4.9, 5.869, 17.925], ["N", 1.74, 5.788, 17.928], ["N", -1.051, 8.877, 18.087], ["N", 4.989, 8.818, 18.19], ["N", 1.96, 8.76, 18.237], ["Ti", 5.059, 11.706, 20.285], ["Ti", 2.056, 11.701, 20.347], ["Ti", -0.908, 11.713, 20.302], ["Ti", 7.705, 2.873, 20.241], ["Ti", 4.672, 2.863, 20.172], ["Ti", 1.706, 2.875, 20.225], ["Ti", -1.188, 5.824, 20.202], ["Ti", 4.827, 5.815, 20.057], ["Ti", 1.811, 5.817, 20.102], ["Ti", -1.036, 8.791, 20.231], ["Ti", 4.948, 8.756, 20.273], ["Ti", 1.944, 8.779, 20.243], ["N", 6.153, 1.382, 20.232], ["N", 3.144, 1.375, 20.241], ["N", 0.138, 1.368, 20.273], ["N", 6.257, 4.336, 20.125], ["N", 3.26, 4.352, 20.113], ["N", 0.25, 4.335, 20.146], ["N", 6.393, 7.298, 20.185], ["N", 3.389, 7.286, 20.156], ["N", 0.376, 7.299, 20.168], ["N", 6.522, 10.254, 20.285], ["N", 3.512, 10.242, 20.29], ["N", 0.504, 10.234, 20.312], ["Ti", 6.146, 1.361, 22.367], ["Ti", 3.18, 1.373, 22.419], ["Ti", 0.147, 1.362, 22.35], ["Ti", 6.235, 4.349, 22.289], ["Ti", 3.273, 4.362, 22.244], ["Ti", 0.267, 4.355, 22.306], ["Ti", 6.362, 7.271, 22.36], ["Ti", 3.384, 7.284, 22.349], ["Ti", 0.38, 7.308, 22.318], ["Ti", 6.517, 10.238, 22.39], ["Ti", 3.516, 10.245, 22.491], ["Ti", 0.501, 10.248, 22.534], ["N", 4.708, 2.86, 22.35], ["N", 1.699, 2.853, 22.359], ["N", 7.714, 2.868, 22.318], ["N", 4.824, 5.829, 22.279], ["N", 1.816, 5.82, 22.301], ["N", -1.194, 5.809, 22.307], ["N", 4.952, 8.763, 22.424], ["N", 1.939, 8.777, 22.435], ["N", -1.065, 8.764, 22.407], ["N", 5.078, 11.727, 22.446], ["N", 2.068, 11.711, 22.478], ["N", -0.929, 11.727, 22.466], ["Ti", 4.724, 2.998, 24.479], ["Ti", 1.726, 2.854, 24.441], ["Ti", 7.7, 2.881, 24.362], ["Ti", 4.749, 5.854, 24.689], ["Ti", 1.797, 5.722, 24.453], ["Ti", -1.185, 5.778, 24.348], ["Ti", 5.015, 8.769, 24.557], ["Ti", 1.804, 8.622, 24.576], ["Ti", -1.152, 8.692, 24.683], ["Ti", 5.19, 11.781, 24.768], ["Ti", 4.75, 0.033, 24.568], ["Ti", -1.005, 11.731, 24.648], ["N", 3.268, 4.354, 24.271], ["N", 0.273, 4.345, 24.372], ["N", 6.232, 4.347, 24.329], ["N", 3.367, 7.302, 24.354], ["N", 0.338, 7.244, 24.401], ["N", 6.379, 7.185, 24.508], ["N", 3.589, 10.276, 24.664], ["N", 0.428, 10.193, 24.666], ["N", 6.52, 10.235, 24.39], ["N", 6.203, 1.431, 24.429], ["N", 3.153, 1.383, 24.456], ["N", 0.15, 1.489, 24.545], ["Mo", 4.255, 10.185, 27.007], ["Mo", 6.712, 6.277, 27.032], ["Mo", 0.013, 2.173, 26.968], ["Mo", -0.1, 10.125, 26.957], ["Mo", 2.178, 6.232, 27.163], ["Mo", 4.513, 2.243, 27.194], ["Si", 4.392, 7.537, 27.072], ["Si", 6.773, 3.598, 26.979], ["Si", -2.412, 11.396, 27.034], ["Si", -0.04, 7.472, 27.083], ["Si", 2.214, 3.637, 27.002], ["Si", 2.026, 11.533, 27.199], ["Si", 2.141, 8.773, 27.196], ["Si", 4.494, 4.786, 26.987], ["Si", 6.724, 1.008, 27.105], ["Si", 6.559, 8.91, 27.034], ["Si", -0.067, 4.891, 26.935], ["Si", 2.304, 0.952, 27.108], ["Mo", 5.704, 0.271, 29.341], ["Mo", 5.512, 8.208, 29.287], ["Mo", 7.86, 4.23, 29.28], ["Mo", 1.173, 0.269, 29.289], ["Mo", 0.986, 8.207, 29.335], ["Mo", 3.349, 4.24, 29.298], ["Si", 3.247, 9.51, 29.325], ["Si", 5.593, 5.561, 29.236], ["Si", 7.935, 1.616, 29.281], ["Si", -1.266, 9.489, 29.28], ["Si", 1.068, 5.548, 29.278], ["Si", 3.4, 1.63, 29.334], ["Si", 0.918, 10.789, 29.321], ["Si", 3.294, 6.844, 29.315], ["Si", 5.631, 2.927, 29.294], ["Si", 5.43, 10.812, 29.285], ["Si", -1.237, 6.859, 29.281], ["Si", 1.103, 2.913, 29.233], ["Mo", 4.523, 2.266, 31.57], ["Mo", 4.344, 10.149, 31.574], ["Mo", 6.683, 6.212, 31.555], ["Mo", 0.015, 2.263, 31.554], ["Mo", -0.177, 10.154, 31.571], ["Mo", 2.173, 6.21, 31.566], ["Si", 2.062, 11.474, 31.581], ["Si", 4.414, 7.53, 31.566], ["Si", 6.759, 3.591, 31.553], ["Si", -2.444, 11.468, 31.571], ["Si", -0.102, 7.522, 31.576], ["Si", 2.245, 3.589, 31.549], ["Si", 2.279, 0.945, 31.572], ["Si", 2.106, 8.827, 31.577], ["Si", 4.45, 4.888, 31.551], ["Si", 6.798, 0.953, 31.576], ["Si", 6.612, 8.833, 31.567], ["Si", -0.059, 4.886, 31.556]]}, "run_times": ["r²SCAN relaxation of a bulk crystal, in our DFT code (3 atoms): 16 s on 16 vCPUs (AMD EPYC).", "r²SCAN relaxation of a bulk crystal, in our DFT code (2 atoms): 6 s on 8 vCPUs (AMD EPYC).", "r²SCAN relaxation of the bulk crystals on their common plane lattice, in our DFT code (3 atoms): 89 s on 16 vCPUs (AMD EPYC).", "search for the stack's forms with the learned potentials PET-MAD-XS and PET-MAD, 2 runs (276 atoms): 1,448 to 2,090 s each on 16 vCPUs (AMD EPYC).", "r²SCAN relaxation of the stack, in our DFT code, 3 runs (276 atoms): 88 to 131 s each on one H200.", "r²SCAN single point, in our DFT code, 3 runs (90 to 276 atoms): 47 to 154 s each on one H200.", "r²SCAN relaxation of one of the parted halves, in our DFT code, 2 runs (90 to 186 atoms): 15 to 35 s each on one H200.", "PBEsol relaxation of a bulk crystal, in our DFT code (3 atoms): 18 s on 16 vCPUs (AMD EPYC).", "PBEsol single point, in our DFT code, 3 runs (90 to 276 atoms): 28 to 72 s each on one H200.", "RPBE relaxation of a bulk crystal, in our DFT code (3 atoms): 26 s on 16 vCPUs (AMD EPYC).", "RPBE single point, in our DFT code, 3 runs (90 to 276 atoms): 28 to 85 s each on one H200.", "r²SCAN transmission in our DFT code (456 atoms): 209 s on one H200.", "PBEsol transmission in our DFT code (456 atoms): 193 s on one H200.", "LAK transmission in our DFT code (456 atoms): 290 s on one H200."]}